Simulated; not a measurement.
{"material": "amorphous SiO₂", "defect": "P in place of Si", "method": "These results are calculated by density functional theory, in the hybrid HSE06 unless a key names another functional. The film is modelled by 6 periodic cells, with no surface, which were chosen from 12 for a low energy, a wide gap and few dangling bonds. First the learned potential PET-MAD-S 1.6 quenched them from the melt at about 80 K/ps, with springs to keep hot anions from pairing. r²SCAN then aged each by keeping whichever of over 100 local disturbances lowered it, and r²SCAN+rVV10 relaxed it to zero stress. Plain r²SCAN then relaxed its atoms once more. Each site is a random Si atom of a cell. The film only relaxes about the defect, and isn't melted or annealed with it, so an impurity that was there during growth may be bonded otherwise. Our plane-wave PAW DFT code relaxed each charge at fixed volume and spin, first in r²SCAN (500 eV) from distorted starts and from the neighbouring charges' structures, and then in HSE06 (450 eV) from the best of those, at the k-point (¼, ¼, ¼), with Γ too for the band edges. Spin–orbit coupling and zero-point motion are left out. Charged cells have Kumagai and Oba's correction, and vertical levels that of Gake et al., both in our own code, with the film's dielectric constants from perturbation theory in r²SCAN, at Γ in one to three of its cells.", "known_error": "In our tests, mostly on vacancies, H and main-group guests in oxides and nitrides, a site's thermodynamic level in HSE06 moved by 0.05 eV in VASP at the same structures (root mean square), by 0.2 in a cell four times as large, and by 0.2 with 60% more starts, which moved a mean of six sites by 0.1. Most hardly moved, and a few by 1 eV or more. Those starts moved HSE06's vertical levels by 0.4 eV, and formation energies in both HSE06 and r²SCAN by 0.2, apart from two sites in Si₃N₄. Where we compared them, HSE06's gaps of such cells lay from about 1.5 eV under measured ones (SiO₂ and AlN) to about 1 over (Nb₂O₅), so whether a level near an edge is in a real film's gap isn't settled.", "check_against_measurements": "In HSE06, eleven vertical levels in amorphous oxides were 0.9 eV from measured absorption, photoemission and detrapping energies (root mean square), which misses our bar of 0.6, though an absorption also has the attraction that these leave out. The error in a change was 1.2 eV, against 2.1 for predicting none. HSE06's thermodynamic levels in two silicate glasses failed against redox potentials in melts: under 80% of pairs were in order, and changes were worse than predicting none. A melt compensates each charge and these cells don't, and the errors follow the defect's charge, by about 1 eV for each unit.", "warnings": ["Some of these results are doubtful; see the notes after them."], "definitions": "A level is the Fermi level at which two relaxed charges are equal in energy, whatever barrier lies between them. A vertical level keeps the atoms of its first charge, and has no attraction between electron and hole. Each method's edges are its own highest filled and lowest empty levels of the same cell with nothing added. They can be tail states, and they and the film's own traps can lie on the miscoordinated atoms that a fast quench leaves. U is the level at which a charge gains an electron less that at which it loses one. It is given only at sites where every carrier is on or beside the defect, and the spin on the P changes in both steps with no bond between anions made or broken, so its mean needn't be the difference of the mean levels. A carrier counts as spread if under about half of it lies in a sphere of 15 atoms' volume. So small a cell can't hold a shallow, hydrogen-like state. A state with no unpaired electron is spin-restricted. Each method has its own state of each charge, which is the lowest that it found, except that one with a spread carrier has to be 0.7 eV lower to count, and one with a carrier trapped elsewhere 0.5 eV. Charges that weren't tried can be lower, as the film itself can trap further carriers. A bond is any contact within 0.45 Å of the covalent radii's sum that no third atom bridges at over 80°. Formation energies have the Fermi level at the method's own valence edge, and exchange atoms with black P and Si. They leave out what the glass itself gained, where undoing the defect shows a gain. If the P held all the change, its formal valence would be the charge plus 4. An atom's spin or share is that in its Voronoi cell.", "charges_tried": ["+1", "0", "−1"], "site": "1 of 6", "place_angstrom": [2.96, 10.51, 0.49], "bonds_of_the_Si_that_was_there_in_r2scan": "O at 1.60, O at 1.61, O at 1.61, O at 1.62 Å", "the_host_cells_atoms_by_number_of_bonds_in_r2scan": {"O": {"2": 72}, "Si": {"4": 36}}, "structure_before_relaxing_made_from_the_r2scan_host": {"lattice_angstrom": [[11.376, -0.183, 0.083], [-0.183, 11.779, 0.377], [0.083, 0.377, 11.96]], "positions_angstrom": {"O1": [1.97, 9.82, 11.91], "O2": [2.3, 9.64, 4.19], "O3": [10.48, 2.21, 10.49], "O4": [1.3, 4.61, 3.98], "O5": [5.87, 3.27, 6.01], "O6": [4.55, 8.43, 3.78], "O7": [4.61, 11.02, 4.01], "O8": [11.03, 9.3, 10.87], "O9": [1.16, 7.24, 3.78], "O10": [1.61, 10.75, 9.49], "O11": [3.93, 6.27, 11.7], "O12": [4.97, 10.13, 6.44], "O13": [10.45, 5.49, 7.13], "O14": [9.49, 6.19, 12.12], "O15": [6.29, 6.56, 4.25], "O16": [8.74, 8.62, 4.32], "O17": [3.85, 6.69, 9.14], "O18": [0.23, 9.35, 2.57], "O19": [5.28, 1.68, 1.22], "O20": [6.49, 10.69, 10.13], "O21": [9.2, 9.83, 6.56], "O22": [8.81, 4.47, 2.39], "O23": [4.32, 10.02, 8.95], "O24": [0.41, 2.1, 4.07], "O25": [6.4, 5.69, 6.76], "O26": [2.71, 11.08, 7.15], "O27": [5.01, 6.68, 1.91], "O28": [6.47, 3.86, 8.61], "O29": [10.86, 10.85, 0.69], "O30": [0.01, 9.15, 5.22], "O31": [6.12, 5.9, 10.27], "O32": [1.33, 6.48, 8.06], "O33": [1.57, 1.25, 7.79], "O34": [4.58, 4.18, 1.63], "O35": [8.68, 10.7, 11.4], "O36": [2.53, 0.57, 12.23], "O37": [7.26, 2.81, 3.79], "O38": [0.4, 1.68, 1.44], "O39": [8.39, 0.94, 9.36], "O40": [8.34, 3.88, 6.79], "O41": [9.13, 7.06, 2.36], "O42": [0.98, 3.34, 6.29], "O43": [11.14, 4.56, 11.08], "O44": [3.51, 9.99, 1.9], "O45": [5.22, 8.38, 10.73], "O46": [10.27, 3.97, 5.01], "O47": [10.62, 11.44, 3.35], "O48": [2.98, 8.46, 7.41], "O49": [6.85, 8.41, 2.46], "O50": [8.49, 4.7, 10.19], "O51": [8.59, 6.02, 5.35], "O52": [1.84, 8.19, 9.87], "O53": [10.85, 8.11, 7.69], "O54": [10.34, 6.46, 9.56], "O55": [6.0, 0.86, 5.24], "O56": [10.48, 1.89, 7.87], "O57": [2.49, 5.82, 1.98], "O58": [6.36, 3.37, 11.1], "O59": [7.77, 2.43, 1.17], "O60": [2.82, 2.29, 1.79], "O61": [9.56, 1.97, 2.91], "O62": [0.11, 10.85, 7.28], "O63": [9.08, 9.69, 2.03], "O64": [10.58, 11.65, 9.97], "O65": [0.95, 3.55, 8.92], "O66": [7.04, 0.82, 11.59], "O67": [11.23, 5.51, 2.11], "O68": [4.67, 2.54, 3.69], "O69": [4.29, 10.86, 11.42], "O70": [7.08, 10.49, 5.05], "O71": [1.66, 2.88, 11.32], "O72": [7.17, 8.11, 6.27], "Si73": [8.43, 8.43, 2.76], "Si74": [10.99, 1.27, 2.9], "Si75": [2.52, 7.44, 8.6], "Si76": [9.83, 5.47, 10.72], "Si77": [10.29, 10.69, 11.25], "Si78": [1.83, 1.63, 0.7], "Si79": [5.08, 9.95, 10.34], "Si80": [6.75, 4.14, 7.05], "Si81": [5.96, 2.37, 4.67], "Si82": [9.43, 4.84, 6.08], "Si83": [3.73, 9.78, 3.46], "Si84": [5.6, 11.08, 5.29], "Si85": [8.33, 2.94, 2.59], "Si86": [7.11, 6.62, 5.65], "Si87": [11.09, 6.58, 8.14], "Si88": [1.41, 11.43, 8.04], "Si89": [4.35, 2.66, 2.11], "Si90": [10.75, 9.39, 6.72], "Si91": [0.4, 3.38, 10.44], "Si92": [3.75, 9.9, 7.46], "Si93": [4.8, 6.82, 10.46], "Si94": [0.4, 3.55, 4.8], "Si95": [1.25, 9.54, 10.5], "Si96": [0.92, 8.83, 3.95], "Si97": [9.98, 1.26, 9.28], "Si98": [6.57, 1.88, 0.26], "Si99": [9.66, 5.68, 1.75], "Si100": [1.19, 5.85, 2.94], "Si101": [0.66, 2.57, 7.66], "Si102": [8.03, 9.31, 5.59], "Si103": [5.67, 7.51, 3.1], "Si104": [7.53, 11.69, 10.82], "Si105": [10.56, 10.31, 2.19], "Si106": [3.94, 5.63, 1.33], "Si107": [6.88, 4.48, 10.05], "P108": [2.96, 10.51, 0.49]}}, "gap_in_hse06_ev": 7.56, "gap_in_r2scan_ev": 6.42, "levels": [{"charges": "+1/0", "above_valence_edge_in_hse06_ev": 5.7, "below_conduction_edge_in_hse06_ev": 1.86, "above_valence_edge_in_r2scan_ev": 4.72}, {"charges": "0/−1", "above_valence_edge_in_hse06_ev": 4.5, "below_conduction_edge_in_hse06_ev": 3.06, "above_valence_edge_in_r2scan_ev": 3.6}, {"charges": "+1/−1", "above_valence_edge_in_hse06_ev": 5.1, "below_conduction_edge_in_hse06_ev": 2.46, "above_valence_edge_in_r2scan_ev": 4.16}], "vertical_levels": [{"from_charge": "0", "to_charge": "+1", "above_valence_edge_in_hse06_ev": 2.04, "below_conduction_edge_in_hse06_ev": 5.52}, {"from_charge": "0", "to_charge": "−1", "above_valence_edge_in_hse06_ev": 7.4, "below_conduction_edge_in_hse06_ev": 0.16}, {"from_charge": "−1", "to_charge": "0", "above_valence_edge_in_hse06_ev": 1.65, "below_conduction_edge_in_hse06_ev": 5.92}], "u_by_charge_in_hse06_ev": {"0": -1.2}, "states_in_hse06": [{"charge": "+1", "unpaired_electrons": 0, "lowest_of_the_charges_tried_at_fermi_levels": "below 5.10 eV", "formation_energy_in_r2scan_ev": 0.0, "correction_included_in_hse06_ev": 0.42, "bonds_of_the_added_P": "O at 1.51, O at 1.53, O at 1.53, O at 1.53 Å", "unpaired_electrons_tried_in_either_method": [0], "starts": {"HSE06": 1, "r²SCAN": 8}, "largest_force_ev_per_angstrom": 0.034, "relaxed_positions_of_atoms_that_moved_over_0.15_angstrom": {"O6": [4.41, 8.37, 3.39], "O15": [6.18, 6.68, 4.35], "O27": [5.16, 6.39, 1.94], "O34": [4.34, 4.04, 1.47], "O36": [2.51, 0.52, 11.97], "O44": [3.43, 10.22, 1.77], "O60": [2.87, 1.96, 1.8]}}, {"charge": "0", "unpaired_electrons": 1, "carriers": "on or beside the defect", "formation_energy_in_r2scan_ev": 4.72, "bonds_of_the_added_P": "O at 1.57, O at 1.59, O at 1.68, O at 1.69 Å", "atoms_with_most_spin": [{"atom": "P108", "spin": 0.55}, {"atom": "O69", "spin": 0.18, "from_the_added_atom_angstrom": 1.7, "bonds": "Si at 1.62, P at 1.69 Å"}, {"atom": "O36", "spin": 0.15, "from_the_added_atom_angstrom": 1.7, "bonds": "Si at 1.61, P at 1.68 Å"}], "unpaired_electrons_tried_in_either_method": [1], "starts": {"HSE06": 1, "r²SCAN": 14}, "largest_force_ev_per_angstrom": 0.026, "relaxed_positions_of_atoms_that_moved_over_0.15_angstrom": {"O1": [2.1, 10.05, 11.87], "O2": [2.33, 9.55, 4.05], "O6": [4.42, 8.47, 3.02], "O11": [4.03, 6.47, 11.79], "O13": [10.36, 5.71, 7.02], "O15": [6.01, 6.94, 4.5], "O16": [8.64, 8.51, 4.36], "O17": [3.74, 6.55, 9.2], "O23": [4.26, 10.15, 9.09], "O27": [5.2, 6.19, 2.14], "O31": [6.03, 5.68, 10.27], "O32": [1.23, 6.59, 8.13], "O34": [4.37, 3.97, 1.33], "O36": [2.21, 0.61, 12.03], "O41": [9.31, 7.04, 2.38], "O43": [11.11, 4.66, 10.94], "O44": [3.31, 10.59, 1.84], "O45": [5.45, 8.22, 10.39], "O48": [3.06, 8.46, 7.54], "O49": [6.93, 8.15, 2.35], "O51": [8.4, 6.0, 5.26], "O53": [10.83, 8.26, 7.73], "O54": [10.16, 6.53, 9.49], "O58": [6.38, 3.16, 11.02], "O60": [2.79, 2.03, 1.86], "O62": [0.14, 10.95, 7.16], "O66": [7.11, 0.69, 11.69], "O69": [4.5, 10.26, 11.77], "O71": [1.63, 3.09, 11.45], "O72": [7.29, 8.13, 6.47], "Si79": [5.18, 9.82, 10.36], "Si83": [3.68, 9.86, 3.24], "Si86": [7.01, 6.7, 5.75], "Si87": [11.0, 6.71, 8.12], "Si89": [4.29, 2.53, 2.04], "Si107": [6.86, 4.32, 10.02], "P108": [3.08, 10.79, 0.3]}}, {"charge": "−1", "unpaired_electrons": 0, "carriers": "on or beside the defect", "lowest_of_the_charges_tried_at_fermi_levels": "above 5.10 eV", "formation_energy_in_r2scan_ev": 8.32, "correction_included_in_hse06_ev": 0.33, "bonds_of_the_added_P": "O at 1.59, O at 1.62, O at 1.63 Å", "unpaired_electrons_tried_in_either_method": [0, 2], "starts": {"HSE06": 1, "r²SCAN": 25}, "largest_force_ev_per_angstrom": 0.02, "relaxed_positions_of_atoms_that_moved_over_0.15_angstrom": {"O2": [2.52, 9.35, 4.26], "O3": [10.25, 2.15, 10.46], "O5": [5.72, 3.36, 5.98], "O6": [4.89, 8.54, 3.55], "O13": [10.35, 5.39, 7.36], "O15": [6.5, 6.63, 4.16], "O16": [8.71, 8.75, 4.22], "O17": [3.74, 6.54, 9.15], "O18": [0.45, 9.51, 2.65], "O24": [0.23, 2.11, 4.38], "O27": [5.19, 6.57, 1.9], "O29": [10.81, 11.06, 0.5], "O31": [6.02, 5.65, 10.27], "O33": [1.52, 1.23, 7.63], "O34": [4.48, 4.13, 1.51], "O36": [1.39, 0.4, 13.5], "O37": [6.98, 3.04, 3.7], "O38": [0.07, 2.29, 1.81], "O40": [8.27, 3.89, 6.57], "O41": [9.43, 7.05, 2.46], "O42": [0.97, 3.48, 6.44], "O45": [5.48, 8.15, 10.34], "O46": [10.38, 4.21, 5.04], "O47": [10.41, 11.6, 3.35], "O49": [7.17, 8.3, 2.18], "O51": [8.71, 6.21, 5.49], "O53": [10.66, 8.04, 7.65], "O54": [10.42, 6.48, 9.7], "O58": [6.5, 3.19, 11.02], "O60": [2.73, 2.19, 1.71], "O61": [9.27, 2.02, 3.36], "O63": [9.52, 9.68, 1.94], "O64": [10.47, 11.6, 9.84], "O65": [0.95, 3.33, 9.09], "O67": [11.33, 5.33, 2.1], "O68": [4.48, 2.55, 3.64], "O69": [4.51, 10.13, 11.68], "O71": [1.33, 2.45, 11.52], "Si73": [8.74, 8.5, 2.63], "Si74": [10.74, 1.41, 3.18], "Si78": [1.36, 1.57, 1.12], "Si79": [5.18, 9.73, 10.28], "Si81": [5.77, 2.47, 4.61], "Si85": [8.21, 2.99, 2.66], "Si91": [0.26, 3.17, 10.56], "Si93": [4.8, 6.68, 10.38], "Si103": [5.96, 7.52, 2.92], "Si105": [11.0, 10.63, 2.12], "P108": [3.19, 10.54, 0.42]}}], "notes_on_the_results": {"warnings": ["HSE06 often shares a hole between two O in silica, as at five of our six sites of Al there, where spin resonance finds it on one."]}}